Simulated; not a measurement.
{"material": "Hf0.5Zr0.5O2 with Ta on 3.12% of the cation sites and N on 1.56% of the anion sites, stress-free", "series": ["Hf0.5Zr0.5O2 with 1 X on cation sites and 1 N on anion sites, in a cell of 32 formula units, stress-free: the element X changes", "Fluorite oxides with 1 Ta on cation sites and 1 N on anion sites, in a cell of 32 formula units, stress-free: the host changes", "Hf0.5Zr0.5O2 with n Ta on cation sites and n N on anion sites, in a cell of 32 formula units, stress-free: the number n changes"], "method": "Plane-wave PAW DFT in our DFT code, with static nuclei, in a neutral periodic cell of 32 formula units, Zr16Hf15TaO63N. Structures were searched with the learned potential PET-MAD, which also proposed the steps, and relaxed on r²SCAN+rVV10's forces at the k-point (¼, ¼, ¼). Values in r²SCAN, PBEsol and LDA are each relaxed again in that functional, on its own lattice, and HSE06's are single points on the r²SCAN+rVV10 structures. Energies, gaps and charges are taken on four k-points that include Γ, after a search for lower electronic states, which also tries spin in the main method, and in the others if the gap is narrow. A gap is between the last filled and the first empty level there, a defect's included. The smooth cutoff is centred at 570 eV, or 510 eV in HSE06. The cell's edges are free and its angles held, but for the monoclinic phase's own. The polar phase's long axis is a, its polar and spacer layers alternate along b, and its polar axis is c. Space groups are those of the pure oxides. Each phase was tested for a plateau by relaxing its atoms further, towards 0.001 eV/Å, and then its cell if they moved, and any fall of over 0.5 meV per formula unit was kept. The cations are in one fixed quasi-random arrangement. Coordinations are Hoppe's effective ones, with their weighted bond lengths. PET-MAD tried each compensating vacancy or guest anion on each site in turn, separately in each stress-free phase. The search for the tetragonal phase leans against forms in which Hf and Zr lose their eighth bond, and of two searches for a sevenfold phase, one that keeps it whole is preferred to one that half collapses. Two cells' levels are lined up by the mean electrostatic potential at their O atoms. There is no vibrational, surface or interface energy.", "known_errors": ["The checks against measurements give mean differences, for r²SCAN+rVV10 unless another method is named. Our marks were set beforehand. A value's is in brackets, and changes between compositions or stresses have to be within 50% of their size, with 80% going the right way.", "The polar phase's lattice constants, against measured ones of HfO2 with Ce, Y or Zr and of ZrO2: 0.6% off on 16 values (mark 1%). This met our marks.", "The HSE06 gap, against a film of Hf0.5Zr0.5O2: 6% too high on 1 value (mark 10%). This met our marks.", "The tetragonal phase's energy over the monoclinic's at 0 K, against the heats of that change in hot HfO2 and ZrO2: 28% too high on 2 values (mark 30%); the change is 98% off. This missed our marks.", "Whether the dopants with which one lab found a high remanent polarisation (Y, La, Sr, Ba, Nd, Sm and Er) favour polar over monoclinic HfO2, at 6.25%, more than those with a low one (Al, Ga, In, Mg, Co and Ni): 42 of 42 pairs go the right way. This met our marks. The order within either group wasn't tested.", "Which way HfO2's phases move with more Y, Sr, Ba, Mg or Ce, against experiment: 5 of 6 go the right way. This met our marks. The wrong one is Mg's.", "Other dopants weren't checked, nor the effects of vacancies or strain.", "VASP's r²SCAN+rVV10 differs by 6% on 23 energies (of 36 meV per formula unit on average).", "In undoped crystals, on 33 energies (of 47 meV per formula unit on average), the differences from the RPA are 6% for r²SCAN+rVV10, 33% for r²SCAN, 13% for PBEsol, 35% for LDA and 50% for HSE06.", "A doped cell's stress-free phases are searched twice, the second time harder. So a lower form may remain.", "Another quasi-random arrangement of the dopants changed 84 energies between phases by 24% on average, and 28 meV per formula unit at most."], "doubts": ["Some of these results are doubtful; see the notes after them."], "energy_over_the_polar_phase_meV_per_formula_unit": {"monoclinic (P2₁/c)": {"r²SCAN+rVV10": -41.3, "r²SCAN": -58.4, "PBEsol": -59.2, "LDA": -47.0, "HSE06": -69.2, "methods_agree_on_the_sign": "yes"}, "antipolar orthorhombic (Pbca)": {"r²SCAN+rVV10": -14.8, "r²SCAN": -10.9, "PBEsol": -12.4, "LDA": -14.3, "HSE06": -8.8, "methods_agree_on_the_sign": "yes"}, "tetragonal (P4₂/nmc)": {"r²SCAN+rVV10": 53.1, "r²SCAN": 54.6, "PBEsol": 51.0, "LDA": 40.8, "HSE06": 53.7, "methods_agree_on_the_sign": "yes"}, "non-polar orthorhombic (Pbcn)": {"r²SCAN+rVV10": 83.5, "r²SCAN": 42.0, "PBEsol": 82.5, "HSE06": 16.4, "methods_agree_on_the_sign": "yes among these, but there is no value in LDA"}}, "lowest_of_these": {"r²SCAN+rVV10": "monoclinic", "r²SCAN": "monoclinic", "PBEsol": "monoclinic", "LDA": "monoclinic", "HSE06": "monoclinic"}, "changes": {"from": "Hf0.5Zr0.5O2, stress-free", "the monoclinic (P2₁/c) phase's energy over the polar phase's, in meV per formula unit": {"r²SCAN+rVV10": -2.4, "r²SCAN": -2.7, "PBEsol": -2.8, "LDA": -2.8, "HSE06": -3.6, "methods_agree_on_the_sign": "yes"}, "the antipolar orthorhombic (Pbca) phase's energy over the polar phase's, in meV per formula unit": {"r²SCAN+rVV10": 2.0, "r²SCAN": 2.1, "PBEsol": 1.6, "LDA": 1.6, "HSE06": 1.7, "methods_agree_on_the_sign": "too close to tell"}, "the tetragonal (P4₂/nmc) phase's energy over the polar phase's, in meV per formula unit": {"r²SCAN+rVV10": -0.8, "r²SCAN": -1.8, "PBEsol": 0.5, "LDA": 1.6, "HSE06": -0.5, "methods_agree_on_the_sign": "too close to tell"}, "the non-polar orthorhombic (Pbcn) phase's energy over the polar phase's, in meV per formula unit": {"r²SCAN+rVV10": -4.8, "r²SCAN": -4.5, "PBEsol": -3.0, "HSE06": -3.1, "methods_agree_on_the_sign": "yes among these, but there is no value in LDA"}, "the polar phase's gap, in eV": {"r²SCAN+rVV10": -0.56, "r²SCAN": -0.54, "PBEsol": -0.48, "LDA": -0.52, "HSE06": -0.69, "methods_agree_on_the_sign": "yes"}, "the polar phase's last filled and first empty levels, in eV": {"HSE06": [0.45, -0.24]}}, "phases": {"polar orthorhombic (Pca2₁)": {"search": "PET-MAD relaxed 91 starts, of which 91 kept this phase, and r²SCAN+rVV10 refined 15.", "r²SCAN+rVV10": {"a_b_c_A": [5.249, 5.036, 5.062], "volume_per_cation_site_A3": 33.45, "by_element": {"Ta": {"coordination": 6.5, "bond_A": 2.057, "bader_charge_e": 2.96}, "Hf": {"coordination": 6.8, "bond_A": 2.133, "bader_charge_e": 2.73}, "Zr": {"coordination": 6.7, "bond_A": 2.146, "bader_charge_e": 2.69}, "O": {"coordination": 3.4, "bond_A": 2.136, "bader_charge_e": -1.35}, "N": {"coordination": 3.6, "bond_A": 2.101, "bader_charge_e": -1.64}}, "mean_anion_shifts_from_fluorite_A": {"tetragonal_along_a": 0.355, "polar_along_c": 0.285, "antipolar_along_c": 0.281}, "rms_shift_from_the_pure_phase_A": 0.04}, "r²SCAN": {"a_b_c_A": [5.266, 5.046, 5.078]}, "PBEsol": {"a_b_c_A": [5.241, 5.03, 5.055]}, "LDA": {"a_b_c_A": [5.196, 4.992, 5.014]}, "gap_eV": {"r²SCAN+rVV10": 4.02, "r²SCAN": 4.04, "PBEsol": 3.55, "LDA": 3.53, "HSE06": 5.03}, "lowest_sites_found": [{"what": "N", "bonded_sites": ["Hf", "Ta", "Zr", "Zr"], "nearest_dopant_A": 2.1}]}, "monoclinic (P2₁/c)": {"search": "PET-MAD relaxed 91 starts, of which 91 kept this phase, and r²SCAN+rVV10 refined 12.", "r²SCAN+rVV10": {"a_b_c_A": [5.282, 5.108, 5.199], "angles_deg": [90.0, 90.0, 99.3], "volume_per_cation_site_A3": 34.61, "by_element": {"Ta": {"coordination": 6.6, "bond_A": 2.063, "bader_charge_e": 2.96}, "Hf": {"coordination": 6.7, "bond_A": 2.128, "bader_charge_e": 2.72}, "Zr": {"coordination": 6.7, "bond_A": 2.14, "bader_charge_e": 2.68}, "O": {"coordination": 3.4, "bond_A": 2.133, "bader_charge_e": -1.35}, "N": {"coordination": 3.8, "bond_A": 2.121, "bader_charge_e": -1.67}}}, "r²SCAN": {"a_b_c_A": [5.315, 5.131, 5.196], "angles_deg": [90.0, 90.0, 99.5]}, "PBEsol": {"a_b_c_A": [5.29, 5.112, 5.183], "angles_deg": [90.0, 90.0, 99.6]}, "LDA": {"a_b_c_A": [5.232, 5.066, 5.154], "angles_deg": [90.0, 90.0, 99.6]}, "gap_eV": {"r²SCAN+rVV10": 3.97, "r²SCAN": 4.02, "PBEsol": 3.51, "LDA": 3.45, "HSE06": 4.98}, "last_filled_and_first_empty_levels'_shifts_from_the_polar_phase_eV": {"HSE06": [-0.07, -0.12]}, "lowest_sites_found": [{"what": "N", "bonded_sites": ["Hf", "Ta", "Zr", "Zr"], "nearest_dopant_A": 2.2}]}, "antipolar orthorhombic (Pbca)": {"search": "PET-MAD relaxed 91 starts, of which 91 kept this phase, and r²SCAN+rVV10 refined 13.", "r²SCAN+rVV10": {"a_b_c_A": [5.236, 5.009, 5.065], "volume_per_cation_site_A3": 33.21, "by_element": {"Ta": {"coordination": 6.8, "bond_A": 2.066, "bader_charge_e": 2.96}, "Hf": {"coordination": 6.9, "bond_A": 2.135, "bader_charge_e": 2.73}, "Zr": {"coordination": 6.8, "bond_A": 2.15, "bader_charge_e": 2.69}, "N": {"coordination": 3.8, "bond_A": 2.111, "bader_charge_e": -1.63}, "O": {"coordination": 3.4, "bond_A": 2.138, "bader_charge_e": -1.35}}}, "r²SCAN": {"a_b_c_A": [5.245, 5.023, 5.079]}, "PBEsol": {"a_b_c_A": [5.229, 5.003, 5.058]}, "LDA": {"a_b_c_A": [5.19, 4.965, 5.015]}, "gap_eV": {"r²SCAN+rVV10": 4.09, "r²SCAN": 4.09, "PBEsol": 3.61, "LDA": 3.6, "HSE06": 5.12}, "last_filled_and_first_empty_levels'_shifts_from_the_polar_phase_eV": {"HSE06": [-0.19, -0.1]}, "lowest_sites_found": [{"what": "N", "bonded_sites": ["Ta", "Zr", "Zr", "Zr"], "nearest_dopant_A": 2.2}]}, "tetragonal (P4₂/nmc)": {"search": "PET-MAD relaxed 91 starts, of which 91 kept this phase, and r²SCAN+rVV10 refined 18.", "r²SCAN+rVV10": {"a_b_c_A": [5.192, 5.065, 5.063], "volume_per_cation_site_A3": 33.29, "by_element": {"Ta": {"coordination": 4.6, "bond_A": 1.957, "bader_charge_e": 2.89}, "Hf": {"coordination": 6.6, "bond_A": 2.137, "bader_charge_e": 2.74}, "Zr": {"coordination": 6.7, "bond_A": 2.156, "bader_charge_e": 2.7}, "O": {"coordination": 3.3, "bond_A": 2.142, "bader_charge_e": -1.36}, "N": {"coordination": 2.9, "bond_A": 2.054, "bader_charge_e": -1.63}}, "rms_shift_from_the_pure_phase_A": 0.07, "share_of_Hf_and_Zr_with_eight_bonds_of_those_that_vacancies_allow": 1}, "r²SCAN": {"a_b_c_A": [5.222, 5.077, 5.076]}, "PBEsol": {"a_b_c_A": [5.176, 5.057, 5.056]}, "LDA": {"a_b_c_A": [5.107, 5.018, 5.017]}, "gap_eV": {"r²SCAN+rVV10": 4.29, "r²SCAN": 4.33, "PBEsol": 3.76, "LDA": 3.72, "HSE06": 5.31}, "last_filled_and_first_empty_levels'_shifts_from_the_polar_phase_eV": {"HSE06": [-0.07, 0.2]}, "lowest_sites_found": [{"what": "N", "bonded_sites": ["Hf", "Ta", "Zr", "Zr"], "nearest_dopant_A": 2.1}]}, "non-polar orthorhombic (Pbcn)": {"search": "PET-MAD relaxed 91 starts, of which 91 kept this phase, and r²SCAN+rVV10 refined 10.", "r²SCAN+rVV10": {"a_b_c_A": [5.689, 4.949, 5.199], "volume_per_cation_site_A3": 36.6, "by_element": {"Ta": {"coordination": 5.4, "bond_A": 1.996, "bader_charge_e": 2.92}, "Hf": {"coordination": 5.8, "bond_A": 2.082, "bader_charge_e": 2.74}, "Zr": {"coordination": 5.8, "bond_A": 2.096, "bader_charge_e": 2.7}, "O": {"coordination": 2.9, "bond_A": 2.087, "bader_charge_e": -1.36}, "N": {"coordination": 2.5, "bond_A": 2.004, "bader_charge_e": -1.62}}}, "r²SCAN": {"a_b_c_A": [5.732, 4.943, 5.223]}, "PBEsol": {"a_b_c_A": [5.694, 4.942, 5.194]}, "gap_eV": {"r²SCAN+rVV10": 4.31, "r²SCAN": 4.25, "PBEsol": 3.83, "HSE06": 5.29}, "last_filled_and_first_empty_levels'_shifts_from_the_polar_phase_eV": {"HSE06": [-0.02, 0.24]}, "lowest_sites_found": [{"what": "N", "bonded_sites": ["Hf", "Ta", "Zr"], "nearest_dopant_A": 2.0}]}}, "r²SCAN+rVV10_structure_of_the_polar_phase": {"cell_A": [[10.498, 0.0, 0.0], [0.0, 10.071, 0.0], [0.0, 0.0, 10.125]], "fractional_positions": {"Ta": "0.0108 0.0143 0.0037", "Hf": "0.0160 0.0096 0.4998; 0.9823 0.2415 0.7475; 0.0156 0.5082 0.5000; 0.9842 0.7411 0.2505; 0.2664 0.2413 0.5001; 0.2661 0.7406 0.4990; 0.4847 0.2416 0.2504; 0.4841 0.2417 0.7499; 0.5167 0.5084 0.0006; 0.5166 0.5084 0.5004; 0.4847 0.7404 0.2501; 0.7330 0.0094 0.7486; 0.7682 0.2375 0.0001; 0.7658 0.2413 0.4994; 0.7646 0.7434 0.0035", "Zr": "0.9835 0.2383 0.2484; 0.0144 0.5080 0.9996; 0.9848 0.7424 0.7491; 0.2356 0.0069 0.2499; 0.2334 0.0074 0.7509; 0.2663 0.2428 0.0005; 0.2344 0.5081 0.2501; 0.2345 0.5084 0.7487; 0.2645 0.7420 0.0002; 0.5159 0.0091 0.9998; 0.5159 0.0092 0.4989; 0.4848 0.7409 0.7500; 0.7367 0.0103 0.2473; 0.7345 0.5077 0.2503; 0.7347 0.5077 0.7527; 0.7660 0.7423 0.4999", "O": "0.1350 0.1390 0.1231; 0.1175 0.1437 0.3760; 0.1329 0.1465 0.6269; 0.1078 0.1414 0.8795; 0.0674 0.4078 0.1774; 0.1825 0.4098 0.4320; 0.0650 0.4107 0.6801; 0.1830 0.4094 0.9291; 0.1330 0.6442 0.1265; 0.1165 0.6447 0.3757; 0.1333 0.6457 0.6245; 0.1154 0.6456 0.8759; 0.0651 0.9086 0.1734; 0.1826 0.9091 0.4304; 0.0649 0.9119 0.6797; 0.1820 0.9137 0.9343; 0.3847 0.1055 0.1260; 0.3668 0.1070 0.3750; 0.3833 0.1066 0.6252; 0.3651 0.1082 0.8747; 0.3163 0.3380 0.1813; 0.4329 0.3405 0.4310; 0.3162 0.3392 0.6802; 0.4345 0.3406 0.9300; 0.3845 0.6054 0.1251; 0.3672 0.6057 0.3755; 0.3834 0.6059 0.6239; 0.3663 0.6052 0.8756; 0.3167 0.8378 0.1826; 0.4331 0.8397 0.4300; 0.3144 0.8395 0.6797; 0.4319 0.8414 0.9299; 0.6318 0.1478 0.1248; 0.6175 0.1466 0.3747; 0.6331 0.1461 0.6253; 0.6179 0.1451 0.8741; 0.5641 0.4117 0.1822; 0.6827 0.4106 0.4322; 0.5650 0.4109 0.6816; 0.6840 0.4112 0.9341; 0.6333 0.6452 0.1255; 0.6156 0.6451 0.3760; 0.6340 0.6436 0.6262; 0.6157 0.6455 0.8776; 0.5665 0.9095 0.1803; 0.6845 0.9118 0.4337; 0.5657 0.9115 0.6821; 0.6848 0.9106 0.9302; 0.8669 0.1056 0.3771; 0.8825 0.1052 0.6239; 0.8685 0.1029 0.8714; 0.8159 0.3403 0.1786; 0.9314 0.3408 0.4316; 0.8149 0.3382 0.6803; 0.9307 0.3423 0.9244; 0.8843 0.6065 0.1258; 0.8680 0.6055 0.3760; 0.8847 0.6051 0.6263; 0.8651 0.6140 0.8771; 0.8140 0.8346 0.1860; 0.9351 0.8410 0.4302; 0.8163 0.8403 0.6831; 0.9359 0.8507 0.9383", "N": "0.8874 0.1007 0.1197"}}, "notes_on_the_results": {"doubts": ["In LDA, the Pbcn phase relaxed to a structure nearer to the polar phase. It ended 0.04 Å rms from the pure polar phase, with 0 atoms over 0.7 Å from its sites, and 1% of the way to another variant of it."]}, "run_times": ["one phase's search with PET-MAD, and its r²SCAN+rVV10 relaxations in our DFT code, 10 runs (96 atoms): 344 to 4,419 s each on 8 vCPUs (AMD EPYC, Intel Xeon).", "tighter r²SCAN+rVV10 relaxations of the phases in our DFT code, 5 runs (96 atoms): 85 to 115 s each on 8 vCPUs (AMD EPYC, Intel Xeon).", "r²SCAN+rVV10 single points in our DFT code, with a search for lower electronic states and Bader charges (96 atoms): 3,125 s on 8 vCPUs (Intel Xeon).", "the phases, bands and saddle relaxed again in r²SCAN, in our DFT code, with steps from PET-MAD (96 atoms): 2,421 s on 8 vCPUs (Intel Xeon).", "tighter r²SCAN relaxations of the phases in our DFT code (96 atoms): 614 s on 8 vCPUs (Intel Xeon).", "r²SCAN single points in our DFT code, with a search for lower electronic states (96 atoms): 997 s on 8 vCPUs (Intel Xeon).", "the phases, bands and saddle relaxed again in PBEsol, in our DFT code, with steps from PET-MAD (96 atoms): 1,763 s on 8 vCPUs (Intel Xeon).", "tighter PBEsol relaxations of the phases in our DFT code (96 atoms): 155 s on 8 vCPUs (AMD EPYC).", "PBEsol single points in our DFT code, with a search for lower electronic states (96 atoms): 245 s on 8 vCPUs (Intel Xeon).", "the phases, bands and saddle relaxed again in LDA, in our DFT code, with steps from PET-MAD (96 atoms): 3,156 s on 8 vCPUs (Intel Xeon).", "tighter LDA relaxations of the phases in our DFT code (96 atoms): 197 s on 8 vCPUs (Intel Xeon).", "LDA single points in our DFT code, with a search for lower electronic states (96 atoms): 241 s on 8 vCPUs (Intel Xeon).", "HSE06 single points in our DFT code, with a search for lower electronic states (96 atoms): 4,784 s on 16 vCPUs (Intel Xeon).", "r²SCAN+rVV10 single points in our DFT code, with a search for lower electronic states (96 atoms): 294 s on 8 vCPUs (Intel Xeon).", "HSE06 single points in our DFT code, with a search for lower electronic states (96 atoms): 86 s on one H100."]}